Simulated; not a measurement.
{"formula": "Sr4Cu2Mn3O8Se2", "space_group": "I4/mmm", "property": "magnetocrystalline anisotropy and orbital moments", "method": {"name": "r²SCAN with spin–orbit coupling, by second variation with a local stand-in for r²SCAN's exchange–correlation kernel in the spins' response", "program": "dft", "known_error": "On 20 ferromagnetic metals in our tests, given their measured structures and orders, it had the measured easy direction for 15 and the anisotropy constant within a factor of two for 10, but another order can reverse its sign."}, "notes": ["These values belong to the calculated collinear order, which may well not be the real one, and another order would have others.", "The finest k-mesh has 1,600 points, with 150 empty bands and a smearing of 0.1 eV.", "An element's sites are numbered as they come in the structure.", "The remaining notes are on the crystal's structure and ground state.", "Without a U, r²SCAN can turn an insulating oxide or halide with moments into a metal.", "r²SCAN can give a metal moments that are too large, or that the real one lacks, and can choose the wrong order."], "caution": "The crystal's structure or ground state is in some doubt; see the notes after the results.", "structure": {"cell": {"a": 3.869, "c": 35.697}, "sites": [["Sr", "4e", 0, 0, 0.3401], ["Sr", "4e", 0, 0, 0.4483], ["Cu", "4d", 0, 0.5, 0.25], ["Mn", "2a", 0, 0, 0], ["Mn", "4e", 0, 0, 0.1079], ["O", "4c", 0, 0.5, 0], ["O", "4e", 0, 0, 0.054], ["O", "8g", 0, 0.5, 0.116], ["Se", "4e", 0, 0, 0.2066]], "relaxed_in": "r²SCAN", "starting_structure": "a calculated one from the Open Quantum Materials Database"}, "values": {"anisotropy_constant_MJ_per_m3": null}, "ground_state": {"method": "r²SCAN", "program": "dft", "energy_above_hull_meV_per_atom": 16, "magnetic_order": "ferromagnetic", "kind_of_order_is_decided_in_this_method": false}, "notes_on_the_results": {"notes": ["None of the figures below is given as a value, since it is an oxide or a halide that comes out as a metal, which is often false and then spoils the anisotropy.", "Spin–orbit coupling is added to the collinear state by second variation. In r²SCAN the spin moments within atomic spheres are Mn1 2.85, Mn2 3.20, O1 0.04, O2 0.10 μB. The net spin moment gives μ₀M = 0.49 T.", "The easy axis comes out as c. Spins at right angles to it, along a, cost 0.239 meV per magnetic atom more, so K = 0.43 MJ/m³.", "Orbital moments within atomic spheres, in second variation, with the spins along c and then along a, and positive where parallel to the atom's spin: Mn1 −0.019 and −0.016; Mn2 −0.022 and −0.009; O1 0.003 and 0.001; O2 0.000 and 0.002; O3 0.002 and 0.001 μB.", "The remaining notes are on the crystal's structure and ground state.", "The magnetic order is undecided, since the lowest states are too close to rank with confidence."]}, "run_times": {"this_property": ["r²SCAN single point with force-theorem magnetic anisotropy, 2 runs (19 atoms, 200 k-points, spin-polarised): 95 s and 4.3 min (1,600-point k-mesh for the non-self-consistent bands) on 16 vCPUs (Intel Xeon).", "pymatgen, Ewald sums of magnetic dipoles: 1 s on 4 vCPUs (AMD EPYC).", "Together these used 94 vCPU-minutes."]}}